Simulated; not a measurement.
{"material": "amorphous SiO₂/largely crystalline HfO₂ with an oxide layer of 75% Dy and 25% Cs", "family": "dipole layers between amorphous silica and largely crystalline hafnia", "design": {"dopant": "Dy", "codopant": "Cs", "share": 25}, "added_cations_1e14_per_cm2": {"Cs": 1.81, "Dy": 5.44}, "method": "Learned potentials made this structure. NEP89 quenched the two films, and PET-MAD relaxed them, and then, with every mass set to 25 u, melted the middle of the stack at 5000 K, held it at 3200 K for 4.5 ps, cooled it to 1400 K in 9 ps and then to 100 K, and relaxed it. r²SCAN in our DFT code at 500 eV (PAW, Γ point, dipole correction) then relaxed it for up to 12 steps, towards 0.12 eV/Å. Atoms tagged 0 stayed where the potentials put them, and those tagged 2 moved as one body. The undoped stacks' and crystalline oxides' values were calculated beforehand in our DFT code, with the same PAW files. A threshold shift is the vacuum step of a blank, which is the same stack with a layer of HfO₂, less this stack's. The learned potential is poor for open 4f shells, so it melted Y in place of Dy, and only the DFT relaxation tells the two apart. There Dy is trivalent, with its 4f electrons held in the core, so their levels are left out of the gap.", "check_against_measurements": "This method missed its check: for six elements, differences between mean shifts were 0.32 V off, where 0.25 was allowed and predicting no change gives 0.44. That supports a large change's direction, and not its size. The other quantities are unchecked. No measured shift was compared for Cs. Measured with Dy alone, in other stacks: about −0.25 V from a 1 nm cap, of which an unknown share reached the interface (Van Elshocht et al., Journal of Vacuum Science and Technology B 27, 209, 2009).", "limits": "There is no silicon channel, gate metal or fixed charge, and the layer was put at the interface by hand. The potentials have no explicit long-range electrostatics. PET-MAD's energies favour large dipoles more than r²SCAN's do, so it probably exaggerates differences between layers. The slab's free faces can set its gap. The melt's height is fixed by an assumed volume for each oxide, which the added thickness mostly repeats.", "note": "This is one small glass. Its step scatters from glass to glass by 0.6 to 1.2 V, depending on the layer, so only the mean of many is a prediction. A state's shares are as our DFT code divides it among the atoms, and another division would give other shares.", "caution": "Some of these results are doubtful; see the notes after them.", "zero_of_the_shifts": "The blank only adds HfO₂ to HfO₂, which should shift nothing, yet its vacuum step lies 0.26 ± 0.05 V from that of the stack with no layer, for an unknown cause. So the zero of these shifts is unsure by about that much, and those from the blank were mostly more negative than the measured ones.", "threshold_shift_of_all_cells_V": {"mean": -0.76, "standard_error": 0.079, "cells": 125, "mean_from_the_stack_with_no_layer": -0.489}, "r2SCAN": {"vacuum_step_hafnia_less_silica_eV": 0.319, "slab_gap_eV": 3.639, "highest_filled_state_shares": {"O": 0.95, "Si": 0.02, "Hf": 0.02, "Dy": 0.01, "Cs": 0.0}, "lowest_empty_state_shares": {"O": 0.61, "Si": 0.38, "Hf": 0.0, "Dy": 0.0, "Cs": 0.01}, "threshold_shift_V": -1.938, "largest_force_left_eV_per_angstrom": 0.115, "dopants": {"Cs": {"effective_coordination_number": 8.94, "oxygen_bond_angstrom": 3.177, "share_of_its_oxygens_on_Si": 0.83, "share_of_its_oxygens_on_Hf": 0.22}, "Dy": {"effective_coordination_number": 5.32, "oxygen_bond_angstrom": 2.254, "share_of_its_oxygens_on_Si": 0.38, "share_of_its_oxygens_on_Hf": 0.62}}, "Si_O_Si_bridges": 43, "oxygens_on_one_Si": 10, "O_O_bonds": 0}, "structure_from_the_learned_potentials": {"cell_angstrom": [10.5, 10.5, 30.0], "elements": "O O O O O O Si Si O Si Si O Si Si O O O Si O O O O O Si O Si O O O O O O Si O O Si Si Si O Si O O O O Si O O O Si O O Si Si Si O Si O O O Si O Si O O O Si O O O Si O O O Hf O Hf O O Hf O O O O O Hf Hf O O O O O O Hf O Hf O O O O Hf O O O O O O Hf Hf Hf Hf O O Hf O O O Hf Hf O O O Hf O O O Hf Hf Hf O Hf O O O Hf Hf O O Hf O O O O O Hf Dy Dy O Cs O O O O Dy O O O O Dy Dy Dy Cs O", "tags": "010010110101110000001111100001100101110110010101000011100010001111111111211221122212122212112112111122211112121122222122212122222121121112112111111111111111111111", "positions_angstrom": [[6.141, 8.973, 7.605], [0.886, 3.779, 9.004], [9.391, 1.949, 9.365], [10.166, 5.298, 6.559], [0.92, 7.727, 10.133], [6.963, 2.756, 8.718], [9.847, 3.486, 9.492], [8.528, 0.816, 12.946], [1.742, 6.793, 5.787], [3.748, 10.075, 10.85], [8.683, 5.002, 7.165], [7.853, 2.302, 12.756], [6.82, 5.556, 12.387], [3.648, 8.981, 14.98], [5.403, 3.307, 6.76], [3.148, 7.397, 7.964], [1.824, 9.548, 8.288], [3.17, 6.574, 6.559], [3.683, 3.306, 8.738], [4.172, 9.455, 9.355], [7.268, 10.439, 13.562], [5.83, 1.99, 14.499], [3.377, 7.293, 11.261], [6.268, 4.152, 9.697], [4.891, 9.283, 11.794], [0.199, 6.823, 6.31], [8.494, 9.266, 6.881], [4.538, 7.1, 5.831], [6.724, 8.22, 5.31], [2.492, 3.002, 11.041], [10.244, 3.727, 11.076], [7.877, 6.436, 6.944], [0.592, 8.653, 8.875], [2.309, 9.968, 11.534], [10.077, 9.801, 9.359], [9.043, 0.447, 9.837], [1.778, 7.034, 11.342], [6.19, 0.346, 14.686], [7.638, 0.006, 9.12], [8.472, 7.133, 14.449], [4.789, 10.101, 14.649], [3.407, 5.007, 6.811], [8.854, 4.558, 8.739], [1.166, 7.409, 12.736], [5.357, 8.448, 6.248], [8.108, 6.302, 13.002], [4.016, 9.436, 6.59], [4.199, 1.129, 10.538], [8.147, 7.855, 6.099], [7.968, 3.675, 6.48], [6.979, 1.038, 6.772], [7.304, 10.127, 7.593], [3.863, 2.657, 10.243], [4.486, 7.789, 12.319], [9.815, 0.72, 13.864], [4.506, 4.257, 7.727], [0.11, 7.644, 7.712], [5.345, 5.358, 8.64], [8.034, 3.155, 15.218], [3.329, 9.028, 8.039], [9.567, 7.525, 5.331], [6.842, 2.643, 7.108], [7.139, 4.976, 10.828], [10.139, 3.39, 17.292], [3.996, 7.786, 13.87], [7.02, 3.003, 13.953], [5.2, 3.468, 10.704], [2.163, 9.525, 14.83], [5.683, 6.689, 12.19], [1.317, 4.012, 10.597], [1.737, 5.454, 11.028], [8.878, 0.257, 11.432], [10.356, 3.678, 24.688], [1.718, 1.45, 20.631], [10.362, 7.925, 20.723], [10.355, 10.369, 23.163], [5.105, 9.25, 22.875], [6.874, 5.402, 20.882], [5.054, 6.799, 20.541], [5.104, 6.528, 22.676], [5.106, 3.999, 22.866], [6.853, 3.679, 24.685], [6.955, 2.697, 20.627], [8.605, 9.254, 22.87], [8.538, 1.489, 20.639], [6.855, 5.117, 23.156], [10.357, 6.485, 24.628], [10.353, 1.235, 24.64], [10.403, 0.11, 17.302], [1.604, 9.249, 22.871], [10.335, 5.405, 20.961], [3.352, 5.44, 21.013], [1.604, 7.776, 24.26], [3.41, 0.231, 21.054], [6.682, 4.245, 19.154], [8.606, 4.004, 22.874], [1.64, 5.412, 18.986], [5.525, 8.112, 18.664], [7.07, 7.545, 15.174], [6.923, 9.376, 19.448], [5.112, 1.278, 22.679], [8.605, 6.531, 22.673], [3.352, 8.925, 24.69], [6.839, 0.127, 21.088], [1.696, 0.239, 19.065], [10.352, 0.138, 20.935], [8.502, 4.509, 16.654], [1.605, 2.53, 24.264], [8.668, 6.798, 20.499], [5.104, 7.778, 24.263], [4.929, 5.491, 18.979], [8.717, 5.226, 18.869], [10.357, 5.115, 23.157], [3.355, 6.482, 24.632], [1.609, 6.526, 22.674], [10.353, 8.926, 24.687], [3.355, 10.363, 23.162], [10.415, 9.482, 19.108], [6.854, 6.485, 24.631], [6.855, 8.927, 24.688], [8.606, 1.284, 22.679], [5.09, 1.513, 20.595], [1.607, 3.997, 22.87], [1.411, 8.171, 18.736], [3.356, 3.676, 24.687], [3.356, 5.115, 23.157], [8.604, 7.781, 24.258], [5.106, 2.531, 24.261], [3.357, 1.234, 24.631], [0.007, 4.187, 19.261], [1.601, 1.277, 22.682], [6.877, 7.92, 20.854], [7.552, 2.844, 17.882], [6.855, 10.369, 23.164], [3.319, 4.07, 19.169], [8.597, 8.25, 18.933], [6.683, 5.146, 17.158], [8.605, 2.531, 24.265], [5.349, 0.287, 18.975], [1.582, 2.833, 19.082], [6.859, 1.236, 24.639], [9.102, 5.953, 15.462], [6.36, 4.373, 13.403], [1.647, 6.896, 20.442], [8.681, 1.263, 16.832], [0.713, 9.462, 13.277], [3.447, 0.502, 17.04], [1.566, 6.166, 15.497], [9.506, 8.294, 14.152], [5.1, 2.941, 19.033], [6.764, 0.356, 16.212], [3.309, 3.295, 17.232], [5.771, 7.062, 16.74], [3.42, 7.945, 20.415], [3.897, 8.225, 16.416], [8.407, 0.336, 18.978], [10.094, 2.706, 20.527], [1.658, 1.588, 17.235], [5.071, 1.838, 17.134], [3.432, 9.318, 18.512], [7.741, 7.813, 10.254], [3.378, 2.717, 20.754]]}, "structure_after_r2SCAN": {"cell_angstrom": [10.5, 10.5, 30.0], "elements": "O O O O O O Si Si O Si Si O Si Si O O O Si O O O O O Si O Si O O O O O O Si O O Si Si Si O Si O O O O Si O O O Si O O Si Si Si O Si O O O Si O Si O O O Si O O O Si O O O Hf O Hf O O Hf O O O O O Hf Hf O O O O O O Hf O Hf O O O O Hf O O O O O O Hf Hf Hf Hf O O Hf O O O Hf Hf O O O Hf O O O Hf Hf Hf O Hf O O O Hf Hf O O Hf O O O O O Hf Dy Dy O Cs O O O O Dy O O O O Dy Dy Dy Cs O", "tags": "010010110101110000001111100001100101110110010101000011100010001111111111211221122212122212112112111122211112121122222122212122222121121112112111111111111111111111", "positions_angstrom": [[6.141, 8.973, 7.605], [0.881, 3.818, 9.037], [9.391, 1.949, 9.365], [10.166, 5.298, 6.559], [0.903, 7.702, 10.112], [6.963, 2.756, 8.718], [9.841, 3.488, 9.509], [8.579, 0.91, 12.852], [1.742, 6.793, 5.787], [3.746, 10.114, 10.813], [8.683, 5.002, 7.165], [7.926, 2.394, 12.563], [6.865, 5.619, 12.246], [3.749, 9.061, 14.774], [5.403, 3.307, 6.76], [3.148, 7.397, 7.964], [1.824, 9.548, 8.288], [3.17, 6.574, 6.559], [3.683, 3.306, 8.738], [4.172, 9.455, 9.355], [7.285, 10.506, 13.265], [5.914, 2.057, 14.269], [3.374, 7.302, 11.161], [6.262, 4.142, 9.673], [4.878, 9.315, 11.731], [0.199, 6.823, 6.31], [8.494, 9.266, 6.881], [4.538, 7.1, 5.831], [6.724, 8.22, 5.31], [2.485, 3.032, 11.056], [10.225, 3.718, 11.095], [7.877, 6.436, 6.944], [0.592, 8.653, 8.875], [2.28, 10.016, 11.419], [10.077, 9.801, 9.359], [9.06, 0.45, 9.821], [1.78, 7.067, 11.34], [6.297, 0.394, 14.466], [7.638, 0.006, 9.12], [8.536, 7.285, 14.157], [4.927, 10.12, 14.408], [3.407, 5.007, 6.811], [8.854, 4.558, 8.739], [1.224, 7.528, 12.726], [5.357, 8.448, 6.248], [8.176, 6.388, 12.748], [4.016, 9.436, 6.59], [4.198, 1.162, 10.513], [8.147, 7.855, 6.099], [7.968, 3.675, 6.48], [6.979, 1.038, 6.772], [7.304, 10.127, 7.593], [3.854, 2.69, 10.253], [4.516, 7.797, 12.189], [9.752, 0.905, 13.922], [4.506, 4.257, 7.727], [0.11, 7.644, 7.712], [5.345, 5.358, 8.64], [8.126, 3.256, 15.03], [3.329, 9.028, 8.039], [9.567, 7.525, 5.331], [6.842, 2.643, 7.108], [7.186, 4.963, 10.734], [10.574, 3.758, 16.714], [4.07, 7.778, 13.742], [7.11, 3.091, 13.776], [5.193, 3.5, 10.706], [2.291, 9.65, 14.572], [5.72, 6.724, 11.989], [1.295, 4.04, 10.637], [1.688, 5.468, 11.135], [9.082, 0.3, 11.418], [10.667, 4.035, 24.144], [1.974, 1.798, 20.107], [10.662, 8.276, 20.224], [10.665, 10.726, 22.618], [5.416, 9.608, 22.331], [7.204, 5.756, 20.365], [5.372, 7.152, 20.027], [5.415, 6.886, 22.132], [5.416, 4.356, 22.322], [7.164, 4.036, 24.141], [7.186, 3.032, 20.29], [8.915, 9.611, 22.326], [8.81, 1.874, 20.023], [7.165, 5.474, 22.612], [10.668, 6.842, 24.084], [10.663, 1.592, 24.095], [10.732, 0.383, 16.761], [1.914, 9.606, 22.327], [10.654, 5.75, 20.416], [3.67, 5.756, 20.468], [1.915, 8.134, 23.715], [3.699, 0.541, 20.484], [7.05, 4.48, 18.78], [8.916, 4.361, 22.329], [1.944, 5.722, 18.473], [5.809, 8.386, 18.198], [7.138, 7.557, 14.934], [7.221, 9.684, 18.903], [5.423, 1.635, 22.134], [8.915, 6.888, 22.129], [3.662, 9.282, 24.146], [7.166, 0.465, 20.521], [1.941, 0.584, 18.554], [10.629, 0.484, 20.403], [8.834, 4.746, 16.291], [1.915, 2.887, 23.72], [8.982, 7.15, 19.968], [5.415, 8.135, 23.718], [5.248, 5.826, 18.459], [9.05, 5.618, 18.317], [10.668, 5.472, 22.612], [3.666, 6.839, 24.087], [1.92, 6.883, 22.129], [10.664, 9.283, 24.142], [3.665, 10.72, 22.617], [10.699, 9.791, 18.631], [7.165, 6.842, 24.086], [7.166, 9.284, 24.144], [8.916, 1.64, 22.134], [5.378, 1.816, 20.081], [1.917, 4.354, 22.325], [1.718, 8.496, 18.272], [3.667, 4.033, 24.142], [3.666, 5.472, 22.612], [8.915, 8.138, 23.714], [5.417, 2.888, 23.716], [3.668, 1.591, 24.087], [0.31, 4.495, 18.758], [1.912, 1.634, 22.137], [7.193, 8.271, 20.342], [8.339, 3.086, 17.908], [7.166, 10.726, 22.619], [3.635, 4.401, 18.701], [8.902, 8.537, 18.406], [6.915, 5.074, 16.724], [8.916, 2.888, 23.721], [5.633, 0.601, 18.452], [1.896, 3.173, 18.57], [7.17, 1.593, 24.094], [9.362, 6.176, 15.07], [6.42, 4.468, 13.291], [1.94, 7.216, 19.927], [8.963, 1.426, 16.363], [0.737, 9.6, 13.152], [3.675, 0.829, 16.559], [1.828, 6.192, 15.336], [9.404, 8.54, 13.74], [5.443, 3.254, 18.534], [6.986, 0.485, 15.924], [3.623, 3.667, 16.732], [5.797, 7.023, 16.494], [3.72, 8.262, 19.95], [4.003, 8.365, 16.214], [8.754, 0.559, 18.459], [10.45, 3.029, 20.063], [1.883, 1.927, 16.744], [5.258, 2.148, 16.658], [3.697, 9.681, 18.145], [7.914, 7.739, 10.116], [3.68, 3.034, 20.235]]}, "notes_on_the_results": {"known_limit": "Where our DFT code holds a lanthanide's 4f shell in the core, it uses pslibrary's PAW files with an added f projector. That projector was set by agreement with VASP, so a repeat in VASP isn't wholly independent. "}, "run_times": ["melt and quench of 2 cells with the learned potential PET-MAD, 64 runs (162 atoms): 1,912 to 5,877 s each on 4 vCPUs (AMD EPYC, Intel Xeon).", "r²SCAN relaxation in our DFT code, 126 runs (162 atoms): 134 to 1,678 s each on 16 vCPUs (AMD EPYC, Intel Xeon).", "HSE06 single point in our DFT code, 4 runs (162 atoms): 499 to 772 s each on 16 vCPUs (AMD EPYC)."]}